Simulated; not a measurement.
{"formula": "Ca8CuN2", "space_group": "C2/m", "property": "optical response and colour of a metal", "method": {"name": "r²SCAN", "program": "dft", "known_error": "In our tests on 21 metals, its reflectance near 633 nm missed the measured one by 4 percentage points in the median, but by 19 to 28 in copper, TiN and AuAl₂, and in an earlier test by 38 in VN."}, "notes": ["The spectrum is that of independent particles, without local fields or spin–orbit coupling. The free electrons' damping isn't calculated, but taken as 0.1 eV. The transitions between bands are smeared by 0.1 eV, and their lifetimes, which would smooth peaks and dips, are left out.", "A reflectance is a flat surface's at normal incidence, and the colour is that of its mirror reflection in daylight. They and ε are means over polarisations. The film is free-standing and has that mean ε, and the sunlight is AM1.5G. The sphere is far smaller than the wavelength, and a value for a range is a mean over photon energy. The dip is the lowest clear local minimum from 390 to 750 nm, and its place is only rough.", "The lowest plasmon is taken as the first energy at which ε₁ rises through zero with an ε₂ under 2, or under 5 if that zero is sharp. The strongest peak of energy loss can lie far higher."], "values": {"unscreened_plasma_energy_of_free_electrons_eV": 2.29, "least_unscreened_plasma_energy_over_polarisations_eV": 1.89, "polarisation_of_plasmon_and_onset": "in the direction in which the crystal conducts best", "lowest_plasmon_eV": 4.67, "interband_onset_eV": null, "width_of_clear_window_above_plasmon_eV": 0.0, "reflectance_percent": {"450 nm": 27, "550 nm": 34, "633 nm": 42, "650 nm": 43}, "permittivity_at_633_nm": {"ε1": -1.2, "ε2": 5.0}, "dip_in_reflectance": {"wavelength_nm": 420, "reflectance_percent": 26}, "interband_ε2": {"0.5 eV": 45, "0.75 eV": 27, "1 eV": 16, "1.25 eV": 10, "1.5 eV": 7.2, "2 eV": 5.0, "3 eV": 4.5, "5 eV": 2.1}, "plasmonic_quality_−ε1/ε2_at_633_nm": 0.24, "colour_CIELAB": {"L*": 66, "a*": 3, "b*": 11, "C*": 11}, "sunlight_absorbed_by_an_opaque_piece_percent": 51, "daylight_through_a_10_nm_film_percent": 60, "width_of_hyperbolic_range_eV": 0.0, "absorption_of_a_small_sphere_in_water_um2_per_um3": {"400 to 700 nm": 37, "700 to 1350 nm": 15}, "mean_interband_ε2_from_800_to_2500_nm": 19}, "structure": {"cell": {"a": 13.178, "b": 7.426, "c": 6.564, "beta": 106.1}, "sites": [["Ca", "4i", 0.1362, 0, 0.7264], ["Ca", "4i", 0.3646, 0, 0.2695], ["Ca", "8j", 0.1436, 0.2485, 0.2856], ["Cu", "2a", 0, 0, 0], ["N", "4i", 0.253, 0, 0.5003]], "relaxed_in": "r²SCAN", "starting_structure": "a calculated one from the Alexandria database"}, "ground_state": {"method": "r²SCAN", "program": "dft", "energy_above_hull_meV_per_atom": 100, "magnetic_order": "none"}, "notes_on_the_results": {"notes": ["The free electrons' plasma energy is 2.29 eV (2.6 along b, 2.3 at 7° from c and 1.9 nearly perpendicular to the bc plane). The plasmon is given for light polarised in the direction in which the crystal conducts best. That polarisation's ε₁ first rises through zero at 2.57 eV, but with an ε₂ of 2.7 that is too damped to count as a plasmon. With such a loss a zero counts only if its width is under a fifth of its energy, and this one's width is 0.94 eV. The lowest zero that is sharp, or has little loss, is the plasmon at 4.67 eV.", "Up to 8 eV, the mean ε₂ of the transitions between bands has a local peak of 3.4 at 6.2 eV. For light polarised in the direction in which the crystal conducts best, the ε₂ of the transitions between bands is already over 1 at 0.3 eV, the lowest energy that is looked at, so no onset is given. It is over 1 at the plasmon, so no clear window, in which it would stay under 1, opens there.", "At 633 nm, by axis, ε is −3.6 + 3.2i along b, −0.37 + 6.4i at 33° from a and 0.29 + 5.4i at 49° from c. Depending on the polarisation, the reflectance runs from 31 to 57%, a contrast of 27 points by the unrounded values.", "Between 0.5 and 5 eV, a small sphere of it in water absorbs with its most prominent peak at 4.36 eV, where its cross-section for each volume is 74 μm² per μm³ and ε is −0.86 + 2.6i for the polarisation that absorbs most. The sphere's plasmon needs ε₁ near −3.5 and a small ε₂.", "From 1.92 eV to 4.66 eV, ε₁ is negative for one polarisation and positive for another, and that is the widest of several such stretches. But to count as hyperbolic it has to be larger in size than ε₂ in both, and no such range is 0.05 eV wide. Within that stretch it comes nearest at 3.94 eV, where ε is −1.5 + 4.5i along b and 1.1 + 3.4i at 36° from a."]}, "run_times": {"this_property": ["r²SCAN single point with independent-particle optics (11 atoms, 196 k-points, 179 bands, k·p interpolation between the k-points): 91 s on 16 vCPUs (Intel Xeon)."]}}